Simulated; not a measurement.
{"formula": "Ca2SnSe4", "space_group": "Pnma", "property": "refractive index and optical absorption", "method": {"name": "r²SCAN+rVV10 by independent particles, moved to HSE06's gap, without excitons, local fields, phonons or spin–orbit coupling", "program": "dft", "known_error": "In our tests on 54 crystals with direct gaps over 1.2 eV, it missed the refractive index measured below the gap by 3% on average, while Abbe numbers were about a quarter too high, and absorption near the edge was often only half the measured."}, "notes": ["The onsets share the error of HSE06's gap. In our tests on 150 semiconductors to which it gave 1 to 4 eV, HSE06 missed the measured gap by 0.3 eV on average, and was up to about 1 eV too narrow in ionic ones.", "The remaining notes are on the crystal's structure and ground state.", "The gap in r²SCAN+rVV10 is typically 20 to 30% too narrow, by our tests.", "With spin–orbit coupling a gap in r²SCAN+rVV10 is usually too narrow, so it needn't be nearer the real one than the gap without."], "caution": "Some of these results are doubtful; see the notes after them.", "structure": {"cell": {"a": 14.447, "b": 8.51, "c": 6.826}, "sites": [["Ca", "4a", 0, 0, 0], ["Ca", "4c", 0.2292, 0.25, 0.4889], ["Sn", "4c", 0.4084, 0.25, 0.9095], ["Se", "4c", 0.0688, 0.25, 0.7446], ["Se", "4c", 0.4072, 0.25, 0.2755], ["Se", "8d", 0.1709, 0.519, 0.2432]], "relaxed_in": "r²SCAN+rVV10", "starting_structure": "a guess, made by putting other elements into another crystal's structure, and relaxing or resizing it with learned potentials"}, "values": {"refractive_index_at_long_wavelengths": 2.3, "electronic_permittivity": 5.29, "refractive_index_at_589_nm": 2.46, "refractive_index_at_589_nm_by_polarisation": {"along a": 2.43, "along b": 2.4, "along c": 2.56}, "birefringence_at_long_wavelengths": 0.123, "birefringence_at_589_nm": 0.164, "abbe_number": null, "onset_of_direct_absorption_at_1_per_μm_eV": 2.71, "onset_above_band_gap_eV": 0.05, "onset_of_direct_absorption_at_10_per_μm_eV": 3.22, "direct_absorption_at_589_nm_per_μm": 0, "efficiency_of_an_ideal_solar_cell_0.5_μm_thick_by_direct_absorption_percent": 8.5}, "ground_state": {"method": "r²SCAN+rVV10", "program": "dft", "energy_above_hull_meV_per_atom": 37, "magnetic_order": "none"}, "notes_on_the_results": {"notes": ["Every transition is moved up by 0.54 eV, which makes the least direct gap 2.66 eV, as in HSE06. That is also its band gap, to within 0.02 eV.", "The transition across r²SCAN+rVV10's least direct gap, at Γ, is allowed: its Kane energy 2|p|²/m is 2.58 eV, as a mean over polarisations (4.9 along a, 2.9 along b and 0.00 along c). That is summed over the 2 transitions within about 0.03 eV of the lowest.", "Some polarisation reaches 1 per μm at 2.67 eV, and at 2.82 eV all of them do, a spread of 0.15 eV. By axis, it is first reached at 2.67 eV along a, 2.71 eV along b and 2.82 eV along c.", "Up to 10 eV, the mean ε₂, smoothed by 0.1 eV, has peaks of 4.5 at 3.7 eV and 10 at 5.9 eV.", "The mean index rises by 0.1768 from 656 to 486 nm, for an Abbe number of 8.3, which doesn't count, since the crystal absorbs at or near those wavelengths.", "Sunlight (AM1.5G) offers 4.5 mA/cm² above the band gap of 2.65 eV, of which a film 500 nm thick on a mirror, with no reflection at its front, absorbs 3.9. With only the radiative loss of a perfect absorber with that gap, a film's efficiency would be 8.5%.", "Spin–orbit coupling, which is left out, narrows the least direct gap by 0.12 eV, and may move the onsets by as much.", "The remaining notes are on the crystal's structure and ground state.", "The ground state's band edges weren't searched for again with spin–orbit coupling, so its gap with that may be too wide."]}, "run_times": {"this_property": ["HSE06 single point with band energies (28 atoms, 12 k-points, bands at 7 k-points): 32 s on 32 vCPUs (AMD EPYC).", "r²SCAN+rVV10 single point with independent-particle optics (28 atoms, 24 k-points, 12-point k-mesh for the optics, 383 bands, k·p interpolation between the k-points): 69 s on 16 vCPUs (AMD EPYC).", "r²SCAN+rVV10 single point with independent-particle optics (28 atoms, 24 k-points, 1 k-point for the optics, 93 empty bands): 24 s on 16 vCPUs (AMD EPYC).", "Together these used 42 vCPU-minutes."]}}